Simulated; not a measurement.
{"what": "The passage of one Na atom through monolayer h-BN with a four-atom hole (one N and its three neighbours).", "series": ["Metals through monolayer h-BN with a four-atom hole (one N and its three neighbours) (the metal changes)", "Na through openings in monolayer h-BN (the opening changes)"], "method": "Plane-wave PAW DFT in our DFT code, with a smooth cutoff about 510 eV, Gaussian smearing of 0.01 eV, a dipole correction and a search for lower electronic states at each minimum and top. Structures, and every value that names no other method, are from r²SCAN+rVV10 on Γ alone, at its own lattice constant. The values of HSE06+rVV10, rev-vdW-DF2, RPBE are single points at those structures, and not their own minima or saddles. HSE06's rVV10 has our DFT code's own fitted damping. RPBE has no dispersion. The periodic cell is neutral, with one guest, and the sheet free-standing, with no substrate, metal film or field. Energies are static, with no zero-point or thermal terms, and with collinear spin and no spin–orbit coupling.", "search": "The learned potential PET-MAD-S 1.6 proposed the structures: it dropped the atom on up to ten spots of each face (or of one, where they're alike) and put it at 16 random places in the sheet, all within 3.1 Å of the defect's middle. The minima and tops given here were then relaxed in r²SCAN+rVV10, with every atom free and the cell fixed, the tops by a climbing elastic band. The atom was also dropped into the widest channel in r²SCAN+rVV10 itself. The path is the lowest over all those hops, which may be joined through copies by symmetry. Hops that looked far lower than the highest weren't climbed. No path was tried on which the atom stays behind in place of one of the sheet's, so a lower route may exist.", "lab_check": "The barriers are unchecked, as we found no measured one for a metal's passage through a known opening. Against related measurements, mostly on supported sheets or bulk crystals, r²SCAN+rVV10 missed two of our marks. Taking a top under the free atom's energy plus 0.3 eV as passable, it gave 4 of 5 reported outcomes (3 of them inferred with DFT's help), but not the only one that was blocked, Au at bilayer silica. For K on graphene it gave a binding 46% (0.46 eV) stronger, and a height just over 7% lower, than those on graphite, against marks of 25% and 7%. It met our marks on 6 bond lengths in graphene's holes (1.2% off on average; 4 are EXAFS fits of N-doped carbon powders) and on adatoms' sites and magnetism (5 of 6 right, but not Co's site).", "known_errors": "The search can miss a lower path or minimum. A second one, with other random starts and twice the effort, moved 5 of 58 random cases' barriers by over 0.1 eV: one down by 0.4 eV (53%), and four up by 8 to 14%. Another learned potential led DFT to a barrier over 0.1 eV lower in 2 of 27 (by 4 to 5%), and to such a deeper minimum in 1 of 28 (by 7% of its binding). Cells about twice as large moved 10 barriers by 0.05 eV on average (1.5% of their mean, but 45% of the smallest), and their binding energies by up to 7%, though the cases that depend most on the k-mesh weren't among them. In 4 cases VASP, on the same structures, differed by up to 0.02 eV in the barrier (at most 8%) and up to 0.13 eV in the binding energy (29% of that one).", "definitions": "A minimum counts if the guest has pulled none of the sheet's atoms from its place and lies within 3.9 Å of the defect's axis, or else only where no other was found. A landing is the lowest such one that an atom dropped from that side relaxed into, which can lie within the sheet, or at which the proposed paths stopped at over 0.5 Å from the middle on that side, if the way from there has the same top. A barrier is the path's top over that landing, so it leaves out the energy to get away again afterwards. The binding energy is the free atom's and the empty sheet's, less that of the deepest minimum that counts, which needn't lie on the path. A height is over the sheet's middle plane, as that lies about the atom. The solid metal is bcc Na.", "empty_sheet": {"cell": "B33N35", "unstrained_lattice_constant_A": 2.499, "faces_are_alike": true, "widest_straight_channel_radius_to_the_nuclei_A": 2.3, "buckling_A": 0.0, "cell_moment_muB": {"r²SCAN+rVV10": 0.0, "HSE06+rVV10": 0.0, "rev-vdW-DF2": 0.0, "RPBE": 0.0}, "highest_filled_and_lowest_empty_level_from_the_upper_vacuum_eV": {"r²SCAN+rVV10": [-5.93, -3.62], "HSE06+rVV10": [-6.51, -3.04]}, "about": "This is the lowest form that was found from starts near the plain cut. One whose atoms have hopped to other sites could be lower.", "largest_move_as_the_opening_relaxed_A": 0.48}, "free_atom_moment_muB": {"r²SCAN+rVV10": 1.0, "HSE06+rVV10": 1.0, "rev-vdW-DF2": 1.0, "RPBE": 1.0}, "outcome": "A negative barrier means that those single points put the top's structure under the landing's, so that they show no barrier at that structure. In r²SCAN+rVV10 the opening holds the atom 4.5 eV more tightly than the perfect sheet does, so getting away costs more than passing.", "energies": {"barrier_from_above_eV": {"r²SCAN+rVV10": 0.01, "HSE06+rVV10": 0.02, "rev-vdW-DF2": -0.02, "RPBE": -0.02}, "binding_energy_eV": {"r²SCAN+rVV10": 4.61, "HSE06+rVV10": 4.06, "rev-vdW-DF2": 3.48, "RPBE": 2.91}, "top_over_the_free_atom_eV": {"r²SCAN+rVV10": -4.44, "HSE06+rVV10": -3.92, "rev-vdW-DF2": -3.42, "RPBE": -2.82}, "top_over_the_deepest_minimum_eV": {"r²SCAN+rVV10": 0.17, "HSE06+rVV10": 0.14, "rev-vdW-DF2": 0.05, "RPBE": 0.08}, "deepest_minimum_over_the_solid_metal_eV": {"r²SCAN+rVV10": -3.48}, "top_over_the_solid_metal_eV": {"r²SCAN+rVV10": -3.3}, "deepest_minimum_over_an_adatom_on_the_perfect_sheet_eV": {"r²SCAN+rVV10": -4.47, "HSE06+rVV10": -3.93, "rev-vdW-DF2": -3.32, "RPBE": -2.93}, "top_over_an_adatom_on_the_perfect_sheet_eV": {"r²SCAN+rVV10": -4.3, "HSE06+rVV10": -3.78, "rev-vdW-DF2": -3.27, "RPBE": -2.85}}, "agreement": {"barrier_from_above": "The 4 functionals span 0.04 eV, and differ in sign.", "binding_energy": "The 4 functionals span 1.70 eV (37% of r²SCAN+rVV10's value), and agree on the sign.", "top_over_the_free_atom": "The 4 functionals span 1.62 eV (36% of r²SCAN+rVV10's value), and agree on the sign."}, "landing_from_above": {"height_A": 0.6, "nearest_neighbours_A": {"N": [2.45, 2.45, 2.61, 2.62], "B": [2.79, 2.8]}, "guest_hirshfeld_moment_muB": 0.0, "guest_bader_charge_e": 0.91, "largest_move_of_a_sheet_atom_A": 0.49, "cell_moment_muB": {"r²SCAN+rVV10": 1.0, "HSE06+rVV10": 1.0, "rev-vdW-DF2": 1.0, "RPBE": 1.0}, "highest_filled_and_lowest_empty_level_from_the_upper_vacuum_eV": {"r²SCAN+rVV10": [-5.78, -5.16], "HSE06+rVV10": [-6.39, -4.87]}}, "deepest_minimum": {"height_A": 0.19, "nearest_neighbours_A": {"N": [2.46, 2.47, 2.54, 2.54, 2.58, 2.65], "B": [2.81]}, "guest_hirshfeld_moment_muB": 0.01, "guest_bader_charge_e": 0.9, "largest_move_of_a_sheet_atom_A": 0.48, "cell_moment_muB": {"r²SCAN+rVV10": 3.0, "HSE06+rVV10": 3.0, "rev-vdW-DF2": 3.0, "RPBE": 3.0}, "highest_filled_and_lowest_empty_level_from_the_upper_vacuum_eV": {"r²SCAN+rVV10": [-5.97, -5.32], "HSE06+rVV10": [-6.46, -5.07]}}, "top_of_the_path": {"height_A": -0.57, "nearest_neighbours_A": {"N": [2.44, 2.45, 2.58, 2.67], "B": [2.78, 2.8]}, "guest_hirshfeld_moment_muB": 0.0, "guest_bader_charge_e": 0.9, "largest_move_of_a_sheet_atom_A": 0.48, "cell_moment_muB": {"r²SCAN+rVV10": 1.0, "HSE06+rVV10": 1.0, "rev-vdW-DF2": 1.0, "RPBE": 1.0}, "highest_filled_and_lowest_empty_level_from_the_upper_vacuum_eV": {"r²SCAN+rVV10": [-5.88, -5.32], "HSE06+rVV10": [-6.46, -5.04]}, "energy_of_bending_the_sheet_alone_eV": 0.32}, "path": {"about": "From above to below, in r²SCAN+rVV10. Energies count from the landing from above, and the images' include the smearing's entropy.", "steps": [{"minimum_eV": 0.0, "height_A": 0.6, "nearest_neighbours_A": {"N": [2.45, 2.45, 2.61, 2.62], "B": [2.79, 2.8]}}, {"hop": "climbed", "top_eV": 0.01, "images_height_A": [0.6, 0.59, -0.1, -0.57, -0.6], "images_eV": [0.0, 0.0, -0.03, 0.01, 0.0], "images_cell_moment_muB": [1.0, 1.0, 1.0, 1.0, 1.0]}, {"minimum_eV": 0.0, "height_A": -0.6, "nearest_neighbours_A": {"N": [2.45, 2.45, 2.61, 2.62], "B": [2.79, 2.8]}}], "crosses_this_far_from_the_axis_A": 0.1}, "structures": {"about": "Cartesian positions in Å, from r²SCAN+rVV10, of the guest and of 24 of the sheet's atoms about its way.", "cell": [[14.996, 0.0, 0.0], [-7.498, 12.987, 0.0], [0.0, 0.0, 14.0]], "empty": ["B -2.51 2.80 0.00", "N -1.40 1.83 0.00", "N -2.48 4.26 0.00", "B 1.17 -3.57 0.00", "N 0.89 -2.13 0.00", "N 2.29 0.29 0.00", "B 0.00 2.41 0.00", "N 1.40 1.83 0.00", "N 0.00 4.07 0.00", "B 2.09 -1.20 0.00", "N 3.52 -2.03 0.00", "B 3.68 0.77 0.00", "B 2.51 2.80 0.00", "N 3.78 2.18 0.00", "N -4.93 0.02 0.00", "N -2.45 -4.28 0.00", "N -3.52 -2.03 0.00", "B -3.68 0.77 0.00", "N -2.29 0.29 0.00", "N -3.78 2.18 0.00", "B -1.17 -3.57 0.00", "N 0.00 -4.37 0.00", "B -2.09 -1.20 0.00", "N -0.89 -2.12 0.00"], "landing_from_above": ["Na -0.16 0.10 0.69", "B -2.49 2.86 -0.05", "N -1.27 2.17 0.01", "N -2.50 4.33 -0.04", "B 1.22 -3.62 0.03", "N 1.28 -2.22 0.25", "N 2.56 0.00 0.24", "B -0.03 2.81 0.05", "N 1.28 2.23 0.26", "N 0.00 4.31 0.04", "B 2.44 -1.41 0.12", "N 3.72 -2.15 0.06", "B 3.75 0.75 0.03", "B 2.52 2.89 0.05", "N 3.76 2.18 -0.07", "N -5.00 0.00 -0.04", "N -2.50 -4.34 0.04", "N -3.73 -2.16 0.04", "B -3.72 0.73 -0.05", "N -2.51 0.01 0.02", "N -3.76 2.17 -0.08", "B -1.24 -3.62 0.05", "N -0.01 -4.35 -0.07", "B -2.45 -1.38 0.06", "N -1.29 -2.23 0.26"], "deepest_minimum": ["Na 0.00 0.06 0.21", "B -2.50 2.88 -0.07", "N -1.25 2.17 -0.04", "N -2.50 4.33 -0.08", "B 1.23 -3.62 -0.13", "N 1.29 -2.21 -0.26", "N 2.53 -0.02 0.24", "B 0.00 2.85 -0.01", "N 1.25 2.16 0.04", "N 0.00 4.33 -0.01", "B 2.44 -1.40 0.00", "N 3.73 -2.16 -0.04", "B 3.73 0.73 0.14", "B 2.50 2.88 0.07", "N 3.75 2.17 0.10", "N -4.99 0.00 -0.03", "N -2.49 -4.33 0.11", "N -3.73 -2.16 0.04", "B -3.73 0.73 -0.05", "N -2.53 -0.01 0.00", "N -3.75 2.17 -0.08", "B -1.23 -3.61 0.09", "N 0.00 -4.35 -0.04", "B -2.45 -1.41 0.06", "N -1.25 -2.20 0.29"], "top_of_the_path": ["Na -0.16 0.07 -0.65", "B -2.50 2.86 -0.03", "N -1.28 2.17 -0.14", "N -2.50 4.33 -0.01", "B 1.22 -3.62 0.02", "N 1.28 -2.22 -0.15", "N 2.54 0.02 -0.29", "B -0.04 2.81 -0.07", "N 1.28 2.25 -0.11", "N 0.00 4.31 -0.04", "B 2.44 -1.40 -0.10", "N 3.72 -2.15 -0.05", "B 3.75 0.75 -0.06", "B 2.53 2.88 0.00", "N 3.77 2.17 0.06", "N -5.00 0.00 0.03", "N -2.50 -4.34 -0.02", "N -3.73 -2.16 -0.03", "B -3.73 0.73 0.04", "N -2.51 0.01 0.02", "N -3.76 2.17 0.03", "B -1.24 -3.62 -0.03", "N -0.01 -4.35 0.09", "B -2.45 -1.38 -0.04", "N -1.28 -2.22 -0.25"]}, "run_times": ["relaxation with r²SCAN+rVV10 in our DFT code (2 atoms): 4 s on 8 vCPUs (AMD EPYC).", "starting structures, relaxed by the learned potential PET-MAD-S 1.6 (68 atoms): 63 s on 4 vCPUs (AMD EPYC).", "r²SCAN+rVV10 relaxations in our DFT code, with searches for lower electronic states, 23 runs (68 to 69 atoms): 26 to 788 s each on 16 vCPUs (AMD EPYC, Intel Xeon).", "a search for resting places and paths, by the learned potential PET-MAD-S 1.6 (69 atoms): 112 s on 8 vCPUs (AMD EPYC).", "r²SCAN+rVV10 climbing elastic band in our DFT code, with a search for lower electronic states at its top, 4 runs (69 atoms): 561 to 1,341 s each on 16 vCPUs (AMD EPYC, Intel Xeon).", "single points in our DFT code, with searches for lower electronic states, by r²SCAN+rVV10, rev-vdW-DF2, RPBE, 5 runs (1 to 69 atoms): 54 to 463 s each on 16 vCPUs (AMD EPYC).", "HSE06+rVV10 single point in our DFT code, started from r²SCAN+rVV10's, with searches for lower electronic states, 5 runs (1 to 69 atoms): 15 to 47 s each on one H200.", "single points in our DFT code, with searches for lower electronic states, by r²SCAN+rVV10 (68 atoms): 169 s on 16 vCPUs (AMD EPYC).", "r²SCAN+rVV10 relaxation of the solid metal in our DFT code (1 atoms): 18 s on 8 vCPUs (AMD EPYC)."]}